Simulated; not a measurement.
{"formula": "Ba3Sr", "space_group": "Cmcm", "property": "relaxed structure and formation energy", "method": {"name": "r²SCAN", "program": "dft", "known_error": "On alloys and other crystals with few anions or none in our tests, it missed measured formation enthalpies by 0.05 eV per atom and volumes by 1.5% on average. Its competing phases and elements may have used any of our builds. Put on one zero, their energies agreed within 0.13 meV per atom in nine of ten, but about one magnetic run in fifty ended in another state."}, "notes": ["A learned potential took the relaxation's first steps, and DFT finished it. No distortion of lower symmetry was looked for, except any that an order of spins or orbitals brings, so the crystal may be unstable against one.", "The states at the Fermi level are averaged over about 0.1 eV.", "A label such as Ba1 counts that element's sites, in the structure's order."], "values": {"formation_energy_eV_per_atom": null, "cohesive_energy_eV_per_atom": 2.01, "band_gap_eV": 0.0, "states_at_fermi_level_per_eV_per_atom": 0.89, "unenhanced_sommerfeld_coefficient_mJ_per_K2_per_mol_of_atoms": 2.09, "density_g_per_cm3": 3.28, "volume_Å3_per_atom": 63.22, "magnetic_order": "ferrimagnetic", "kind_of_order_is_decided_in_this_method": true, "net_moment_μB_per_formula_unit": 0.03, "dimensions_of_bonding": 3, "is_polar": false, "nearest_neighbours_Å": {"Ba–Sr": 4.33, "Ba–Ba": 4.34}, "neighbours": {"Ba1": "10 Ba (8 at 4.34 to 4.38 and 2 at 5.07 Å) and 2 Sr at 4.82 Å", "Ba2": "4 Sr (2 at 4.33, 1 at 4.36 and 1 at 4.37 Å) and 10 Ba at 4.34 to 5.18 Å", "Sr": "10 Ba at 4.33 to 4.82 Å"}, "energy_above_hull_meV_per_atom": null}, "structure": {"cell": {"a": 9.647, "b": 14.556, "c": 7.203}, "sites": [["Ba", "4c", 0, 0.1228, 0.25], ["Ba", "8g", 0.2491, 0.372, 0.25], ["Sr", "4c", 0, 0.6219, 0.25]], "relaxed_in": "r²SCAN", "before_relaxation": {"source": "a calculated one from the Alexandria database", "space_group": "Cmcm", "cell": {"a": 9.88, "b": 14.014, "c": 7.013}, "sites": [["Ba", "4c", 0, 0.1241, 0.25], ["Ba", "8g", 0.2483, 0.3742, 0.25], ["Sr", "4c", 0, 0.6251, 0.25]]}}, "notes_on_the_results": {"notes": ["The energy above the hull has no value, since the competing phases weren't searched for spins that no one atom holds, which could lower them too. Nor were the elements, so the formation energy, which such spins could change by much of its size, has no value either.", "The spin density's absolute value adds up to 2.51 μB per formula unit, and the moments within atomic spheres, without their signs, to 0.04. Before it's relaxed, this state lies 39 meV per atom below the one without spin. DFT often gives a metal weak moments that the real one lacks, so this one's may not be real."]}, "run_times": {"relaxation_and_ground_state": ["The learned potential PET-MAD, first guess at the structure, which DFT may not use (8 atoms): 10 s on 4 vCPUs (AMD EPYC).", "r²SCAN single point, 3 runs (8 atoms): from 6 s (72 k-points, light settings) to 30 s (72 k-points, spin-polarised, light settings) on 4 vCPUs (AMD EPYC), summing to 49 s.", "r²SCAN relaxation, 2 runs (8 atoms): 10 s (192 k-points, 4 steps) and 23 s (90 k-points, 6 steps) on 16 vCPUs.", "r²SCAN single point, 16 runs: from 24 s (8 atoms, 48 k-points, light settings) to 5.9 min (8 atoms, 48 k-points, spin-polarised, light settings) on 4 vCPUs (Intel Xeon), summing to 44 min.", "r²SCAN single point (16 atoms, 24 k-points, spin-polarised, light settings): 9.7 min on 4 vCPUs (Intel Xeon).", "r²SCAN relaxation, 2 runs (8 atoms, spin-polarised): 10 min (192 k-points, 4 steps) and 14 min (90 k-points, 10 steps) on 4 vCPUs (Intel Xeon).", "r²SCAN single point with band energies (8 atoms, 192 k-points, bands at 96 k-points, spin-polarised): 3.4 min on 4 vCPUs (Intel Xeon).", "Together these used 5.6 vCPU-hours."]}}